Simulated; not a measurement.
{"formula": "LaIrSnH2", "space_group": "P6_3/mmc", "property": "band gap", "method": {"name": "HSE06, without phonons or spin–orbit coupling", "program": "dft", "known_error": "In our tests HSE06 closed several narrow gaps, of up to 0.3 eV, and an optical one of 0.75 eV. A zero can also be false where the real crystal has a lower symmetry."}, "caution": "The crystal's structure or ground state is in some doubt; see the notes after the results.", "values": {"band_gap_eV": 0.0}, "structure": {"cell": {"a": 4.59, "c": 8.683}, "sites": [["La", "2a", 0, 0, 0], ["Ir", "2c", "1/3", "2/3", 0.25], ["Sn", "2d", "1/3", "2/3", 0.75], ["H", "4f", "1/3", "2/3", 0.0547]], "relaxed_in": "r²SCAN", "starting_structure": "a guess, made by putting other elements into another crystal's structure, and relaxing or resizing it with learned potentials"}, "ground_state": {"method": "r²SCAN", "program": "dft", "energy_above_hull_meV_per_atom": 0, "band_gap_eV": 0.0, "band_gap_with_spin_orbit_eV": 0.0, "magnetic_order": "ferromagnetic", "kind_of_order_is_decided_in_this_method": false}, "notes_on_the_results": {"notes": ["Neither spin has a gap at the Fermi level in HSE06.", "The remaining notes are on the crystal's structure and ground state.", "The magnetic order is undecided, since the lowest states are too close to rank with confidence. DFT often gives a metal weak moments that the real one lacks, so this one's may not be real."]}, "run_times": {"this_property": ["HSE06 single point with band energies (10 atoms, 108 k-points, bands at 7 k-points, spin-polarised): 71 s on 16 vCPUs (Intel Xeon).", "PBEsol+U single point (10 atoms, 32 k-points, spin-polarised): 7 s on 4 vCPUs (Intel Xeon).", "HSE06 single point (10 atoms, 108 k-points, spin-polarised): 46 s on 16 vCPUs (Intel Xeon).", "Together these used 32 vCPU-minutes."]}}